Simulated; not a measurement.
{"material": "amorphous Ti₆₇Bi₃₃ oxide", "nominal_atomic_percent": {"Bi": 11.64, "O": 64.73, "Ti": 23.63}, "how_its_cells_were_made": "The learned potential PET-MAD-S 1.6 cooled 6 melts of about 102 atoms (starting temperature 3100 to 3700 K) at 68 to 82 K/ps, with its pressure corrected to DFT's, to 45% of their starting temperature, and then to 300 K in a few ps. VASP, in r²SCAN+rVV10 without spin, then relaxed each glass's atoms and volume at 0 K. Springs kept the hot anions from pairing. So fast a quench leaves more disorder than a real glass has, and the composition may really crystallise or unmix.", "cells": 6, "density": {"method": "The volume that VASP's r²SCAN+rVV10 gave after the learned potential's quench.", "known_error": "It was 4% from the measured density (root mean square) in 45 oxide glasses and dense films.", "g_per_cm3": 5.91}, "thermal_conductivity": {"method": "Calculated by the harmonic theory of Allen and Feldman, in r²SCAN+rVV10 without spin, by our plane-wave PAW DFT code. That relaxed each cell's atoms again at its volume, to 0.003 eV/Å, and found its force constants by perturbation theory, at 500 eV and Γ. They were interpolated to 4×4×4 wavevectors, with the long-ranged forces of the Born charges. A mode's diffusivity sums its couplings to the others by the heat flux, and we gave that sum's delta function a Gaussian's standard deviation of 1.1 meV, which is four spacings of the lower half of the modes. The modes have Bose–Einstein statistics, and the structure is frozen at every temperature. Anharmonicity, the long free paths of sound waves, any electrons' heat and a film's interfaces are left out.", "known_error": "It usually reads low, and it failed its check on films. For about 55 bulk oxide glasses at room temperature, it gave a median 0.8 of the measured value, and 0.65 to 1.1 for eight in ten. About a quarter of those were measured as diffusivities, which we multiplied by our own heat capacities. For 19 oxide and nitride films the median was 0.8 too, but that range was 0.5 to 1.6, and it predicted the changes between one laboratory's films no better than assuming none. In–Zn and In–Ga–Zn oxides read 0.45 to 0.75, and no oxide of Hf or Zr could be checked. Other temperatures are nearly unchecked, and the cold values can be much lower still, as Si₃N₄'s was at 100 K.", "numerical_tests": "In tests on three to fourteen oxide cells each, other k-points, a higher cutoff or HSE06 moved the value at 300 K by under 2%. Twice the atoms moved Al₂O₃'s by 2%, and SiO₂'s by −1 ± 8%. VASP's force constants, with our own sum, agreed within 3% in two cells.", "at_300_k_w_per_m_k": 0.867, "its_standard_error_over_the_cells": 0.009, "by_cell_at_300_k_w_per_m_k": {"1": 0.869, "2": 0.882, "3": 0.826, "4": 0.857, "5": 0.885, "6": 0.884}, "thermal_diffusivity_at_300_k_mm2_per_s": 0.356, "by_temperature_w_per_m_k": {"100 K": 0.388, "150 K": 0.569, "200 K": 0.703, "250 K": 0.798, "300 K": 0.867, "400 K": 0.953, "500 K": 1.0, "600 K": 1.03}}, "minimum_thermal_conductivity": {"method": "Cahill and Pohl's formula, for comparison, with the speeds of sound from Voigt's averages of VASP's r²SCAN+rVV10 elastic constants. For those a learned potential proposed how the ions follow a strain.", "known_error": "For about 75 oxides and nitrides, the value at 300 K was a median 1.0 times the measured one, and 0.7 to 1.6 for eight in ten. Such cells' Young's moduli average about a fifth under the measured ones, so the speeds are probably a tenth low.", "longitudinal_and_transverse_speeds_km_per_s": [4.48, 2.45], "at_300_k_w_per_m_k": 0.86, "at_high_temperature_w_per_m_k": 0.95}, "thermodynamics": {"method": "Our harmonic sums over the same r²SCAN+rVV10 modes of our DFT code, at constant volume.", "known_error": "They weren't checked against measurements. They leave out anharmonicity, expansion, the glass transition and the configurational entropy.", "heat_capacity_j_per_g_k": {"100 K": 0.175, "150 K": 0.26, "200 K": 0.327, "250 K": 0.376, "300 K": 0.412, "400 K": 0.457, "500 K": 0.483, "600 K": 0.499}, "vibrational_entropy_at_300_k_j_per_k_and_mole_of_atoms": 20.9, "zero_point_energy_mev_per_atom": 66.8}, "vibrations": {"method": "Our sums over the same harmonic r²SCAN+rVV10 modes and Allen–Feldman diffusivities of our DFT code, with the cells pooled. A participation ratio is 1 where all atoms share a mode's energy equally.", "known_error": "They weren't checked against measurements. In four cells of various glasses, VASP's wavenumbers agreed within about 5 cm⁻¹ (root mean square). So small a cell describes the lowest band poorly, and overstates a localised mode's participation ratio.", "columns": ["per cent of the modes", "their mean diffusivity in mm²/s", "per cent of the conductivity at 300 K", "their mean participation ratio at Γ", "per cent of the infrared intensity at Γ, by the Born charges of every cell"], "by_wavenumber_per_cm": {"0 to 50": [3.0, 0.529, 5.8, 0.12, 0.3], "50 to 100": [8.8, 0.309, 9.9, 0.15, 1.5], "100 to 150": [7.9, 0.371, 10.5, 0.37, 3.0], "150 to 200": [8.3, 0.397, 11.5, 0.44, 4.4], "200 to 250": [8.8, 0.393, 11.5, 0.43, 6.0], "250 to 300": [8.2, 0.398, 10.4, 0.43, 8.7], "300 to 350": [7.8, 0.369, 8.7, 0.43, 9.0], "350 to 400": [7.4, 0.35, 7.4, 0.4, 9.8], "400 to 450": [7.3, 0.318, 6.1, 0.38, 10.8], "450 to 500": [6.5, 0.296, 4.7, 0.36, 9.5], "500 to 550": [5.7, 0.288, 3.6, 0.33, 9.3], "550 to 600": [4.9, 0.31, 3.1, 0.31, 8.7], "600 to 650": [3.9, 0.319, 2.3, 0.31, 7.5], "650 to 700": [2.9, 0.292, 1.4, 0.27, 3.7], "700 to 750": [2.6, 0.333, 1.3, 0.25, 2.8], "750 to 800": [2.5, 0.313, 1.0, 0.22, 1.9], "800 to 850": [2.2, 0.227, 0.6, 0.15, 1.8], "850 to 900": [1.1, 0.15, 0.2, 0.1, 1.0], "900 to 950": [0.1, 0.191, 0.0, 0.04, 0.2]}}, "dielectric_response": {"method": "Perturbation theory in r²SCAN+rVV10 by our DFT code, on a shifted 2×2×2 mesh, with the ions' part from the harmonic modes at Γ. One soft mode can dominate that part in a cell, so these are medians over every cell.", "known_error": "These weren't themselves checked against measurements. In 356 oxide cells both constants were a median 2% above those of a method in VASP, whose static constant erred by about 25% against measured oxides. That one was 1.6 to 1.8 times too high for five of nine films with much La or Zr, and only 0.4 to 0.6 of the four highest measured constants, those of Nb₂O₅, SrTa₂O₆, LaLuO₃ and a bismuth borate.", "electronic_dielectric_constant": 5.59, "static_dielectric_constant": 34.8, "mean_born_charges_e": {"Bi": 4.54, "O": -2.72, "Ti": 5.16}}, "run_times": ["r²SCAN+rVV10 relaxation, perturbation theory with a field and Allen–Feldman sums in our DFT code, 6 runs (102 atoms): 615 to 749 s each on 16 vCPUs (AMD EPYC)."]}